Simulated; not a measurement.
{"formula": "La2Cu3AuSn4", "space_group": "P-4m2", "property": "Mössbauer parameters", "of": {"nucleus": "119Sn"}, "method": {"name": "r²SCAN", "program": "dft", "known_error": "In our tests its isomer shifts missed 27 measured ones by 0.12 mm/s on average, and its splittings were typically a quarter off, and too large for tin(II)."}, "notes": ["The parameters are for atoms at rest. Velocities are for the γ ray of 23.87 keV. The splitting has the sign of eQVzz, for the excited level's tabulated quadrupole moment Q of −132 mb (Stone, IAEA, INDC(NDS)-0833, 2021). A site's number counts its element's sites in the structure's order.", "The isomer shift is against CaSnO₃ or SnO₂, from the density at the nucleus by a straight line that is fitted to the measured shifts of 27 sites. How well it ranks similar crystals hasn't been tested.", "Spin–orbit coupling is left out, which can move the gradients at and beside Au and Sn. In our tests it moved some heavy elements' by next to nothing, and Bi's in Bi₂Se₃ by over half."], "structure": {"cell": {"a": 4.556, "c": 10.686}, "sites": [["La", "2g", 0, 0.5, 0.2448], ["Cu", "1a", 0, 0, 0], ["Cu", "2g", 0, 0.5, 0.6276], ["Au", "1b", 0.5, 0.5, 0], ["Sn", "1c", 0.5, 0.5, 0.5], ["Sn", "1d", 0, 0, 0.5], ["Sn", "2g", 0, 0.5, 0.8648]], "relaxed_in": "r²SCAN", "starting_structure": "a calculated one from the Alexandria database"}, "values": {"sites": {"Sn1": {"isomer_shift_mm_per_s": 1.97, "quadrupole_splitting_mm_per_s": 1.43, "Vzz_1e21_V_per_m2": -17.2, "asymmetry": 0, "Vzz_axis": "along c"}, "Sn2": {"isomer_shift_mm_per_s": 1.95, "quadrupole_splitting_mm_per_s": 1.47, "Vzz_1e21_V_per_m2": -17.7, "asymmetry": 0, "Vzz_axis": "along c"}, "Sn3": {"isomer_shift_mm_per_s": 1.71, "quadrupole_splitting_mm_per_s": 0.15, "Vzz_1e21_V_per_m2": -1.8, "asymmetry": 0.42, "Vzz_axis": "at right angles to c"}}, "mean_isomer_shift_mm_per_s": 1.83}, "ground_state": {"method": "r²SCAN", "program": "dft", "energy_above_hull_meV_per_atom": 5, "magnetic_order": "none"}, "notes_on_the_results": {"notes": ["By Löwdin's projections, Sn1's valence shell holds 1.48 s and 2.98 p electrons, of which the p orbital along the axis of Vzz holds 1.17 electrons, and the two across it 0.90 each on average; Sn2's valence shell holds 1.48 s and 2.98 p electrons, of which the p orbital along the axis of Vzz holds 1.17 electrons, and the two across it 0.90 each on average; Sn3's valence shell holds 1.45 s and 3.25 p electrons, of which the p orbital along the axis of Vzz holds 1.10 electrons, and the two across it 1.07 each on average. These counts move charge from anions to cations, so they compare only between sites with like neighbours, and to about 0.03 electron. In our tests such counts followed large changes of a gradient, but not always those of about 10%. In a few test crystals an s electron was worth about +3.6 mm/s of shift, and a p electron −0.4."]}, "run_times": {"this_property": ["r²SCAN single point with electric field gradients (10 atoms, 1,800 k-points): 64 s on 16 vCPUs (Intel Xeon).", "r²SCAN single point with electric field gradients (10 atoms, 784 k-points): 68 s on 4 vCPUs (AMD EPYC).", "r²SCAN single point (10 atoms, 384 k-points): 57 s on 4 vCPUs (AMD EPYC).", "Together these used 25 vCPU-minutes."]}}